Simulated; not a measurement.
{"material": "amorphous SiO₂/largely crystalline HfO₂ with an oxide layer of 75% Ra and 25% Dy", "family": "dipole layers between amorphous silica and largely crystalline hafnia", "design": {"dopant": "Ra", "codopant": "Dy", "share": 25}, "added_cations_1e14_per_cm2": {"Dy": 1.81, "Ra": 5.44}, "method": "Learned potentials made this structure. NEP89 quenched the two films, and PET-MAD relaxed them, and then, with every mass set to 25 u, melted the middle of the stack at 5000 K, held it at 3200 K for 4.5 ps, cooled it to 1400 K in 9 ps and then to 100 K, and relaxed it. r²SCAN in our DFT code at 500 eV (PAW, Γ point, dipole correction) then relaxed it for up to 12 steps, towards 0.12 eV/Å. Atoms tagged 0 stayed where the potentials put them, and those tagged 2 moved as one body. The undoped stacks' and crystalline oxides' values were calculated beforehand in our DFT code, with the same PAW files. A threshold shift is the vacuum step of a blank, which is the same stack with a layer of HfO₂, less this stack's. The learned potential is poor for open 4f shells, so it melted Y in place of Dy, and only the DFT relaxation tells the two apart. There Dy is trivalent, with its 4f electrons held in the core, so their levels are left out of the gap.", "check_against_measurements": "This method missed its check: for six elements, differences between mean shifts were 0.32 V off, where 0.25 was allowed and predicting no change gives 0.44. That supports a large change's direction, and not its size. The other quantities are unchecked. Measured with Dy alone, in other stacks: about −0.25 V from a 1 nm cap, of which an unknown share reached the interface (Van Elshocht et al., Journal of Vacuum Science and Technology B 27, 209, 2009). No measured shift was compared for Ra.", "limits": "There is no silicon channel, gate metal or fixed charge, and the layer was put at the interface by hand. The potentials have no explicit long-range electrostatics. PET-MAD's energies favour large dipoles more than r²SCAN's do, so it probably exaggerates differences between layers. The slab's free faces can set its gap. The melt's height is fixed by an assumed volume for each oxide, which the added thickness mostly repeats.", "note": "This is one small glass. Its step scatters from glass to glass by 0.6 to 1.2 V, depending on the layer, so only the mean of many is a prediction. A state's shares are as our DFT code divides it among the atoms, and another division would give other shares.", "caution": "Some of these results are doubtful; see the notes after them.", "zero_of_the_shifts": "The blank only adds HfO₂ to HfO₂, which should shift nothing, yet its vacuum step lies 0.26 ± 0.05 V from that of the stack with no layer, for an unknown cause. So the zero of these shifts is unsure by about that much, and those from the blank were mostly more negative than the measured ones.", "threshold_shift_of_all_cells_V": {"mean": -1.025, "standard_error": 0.08, "cells": 124, "mean_from_the_stack_with_no_layer": -0.768}, "r2SCAN": {"vacuum_step_hafnia_less_silica_eV": -0.14, "slab_gap_eV": 3.855, "highest_filled_state_shares": {"O": 0.94, "Si": 0.0, "Hf": 0.05, "Ra": 0.01, "Dy": 0.0}, "lowest_empty_state_shares": {"O": 0.61, "Si": 0.09, "Hf": 0.03, "Ra": 0.21, "Dy": 0.07}, "threshold_shift_V": -1.226, "largest_force_left_eV_per_angstrom": 0.041, "dopants": {"Dy": {"effective_coordination_number": 5.23, "oxygen_bond_angstrom": 2.249, "share_of_its_oxygens_on_Si": 0.78, "share_of_its_oxygens_on_Hf": 0.11}, "Ra": {"effective_coordination_number": 5.82, "oxygen_bond_angstrom": 2.815, "share_of_its_oxygens_on_Si": 0.27, "share_of_its_oxygens_on_Hf": 0.77}}, "Si_O_Si_bridges": 44, "oxygens_on_one_Si": 8, "O_O_bonds": 0}, "structure_from_the_learned_potentials": {"cell_angstrom": [10.5, 10.5, 30.0], "elements": "O O O O O Si Si O Si Si Si Si O O O O O O Si O O O Si O Si Si O Si Si O O O O O O Si O O O O Si O O O O Si Si Si O O O Si Si Si O O O O O O O Si O O O Si O O Si Si O O Hf O O O Hf Hf O O O O Hf O O Hf O O Hf O Hf O O O Hf O O O O O Hf Hf O O O O O O O Hf O O O O O O O Hf Hf Hf Hf O O O O O Hf O O Hf Hf O O Hf Hf O O Hf Hf O Hf Hf O O Ra O Ra O Ra O O O O Dy Ra Ra O O Ra O Dy", "tags": "00011101110100101100001110110011101000110001010010101100001001111000111112211211212111211122221112222112222221121112112221112222221211211211122111111111111111111", "positions_angstrom": [[0.65, 7.372, 8.688], [7.923, 1.244, 8.917], [8.606, 9.774, 5.904], [4.35, 1.799, 13.143], [2.842, 0.184, 11.349], [7.518, 7.092, 10.053], [7.054, 9.508, 6.346], [9.081, 7.565, 10.224], [8.332, 2.805, 9.241], [6.096, 4.348, 10.743], [3.577, 5.791, 7.279], [3.722, 7.068, 11.772], [9.646, 9.429, 8.212], [1.666, 3.479, 5.352], [6.819, 5.817, 10.842], [0.365, 2.667, 7.45], [2.79, 3.875, 13.393], [2.494, 7.6, 12.654], [6.63, 6.561, 7.082], [2.725, 1.775, 6.973], [2.504, 6.864, 6.68], [7.392, 6.573, 8.526], [3.812, 0.28, 12.688], [0.68, 1.457, 11.279], [8.543, 5.103, 14.542], [6.426, 0.661, 8.654], [5.509, 0.163, 9.92], [0.577, 3.051, 10.849], [10.016, 9.482, 6.643], [9.395, 3.806, 5.579], [9.799, 3.063, 9.851], [4.778, 4.185, 9.78], [4.271, 8.111, 10.66], [0.58, 0.2, 6.46], [6.777, 8.438, 10.586], [1.262, 1.297, 7.463], [8.175, 3.65, 7.892], [7.003, 2.709, 5.653], [7.215, 3.282, 10.329], [2.062, 3.45, 10.186], [0.353, 3.848, 6.303], [1.536, 0.612, 8.892], [5.041, 6.431, 7.371], [5.164, 9.896, 12.315], [3.737, 4.37, 6.533], [5.635, 5.79, 14.114], [5.783, 1.675, 5.962], [3.136, 2.977, 5.968], [9.893, 5.835, 14.059], [4.432, 2.27, 5.235], [3.201, 10.172, 14.021], [7.929, 3.869, 6.306], [3.207, 4.581, 9.981], [1.436, 0.242, 10.481], [6.676, 9.743, 7.919], [6.801, 7.912, 6.177], [5.627, 1.62, 7.596], [6.175, 0.134, 5.52], [7.211, 5.692, 13.787], [0.434, 5.36, 6.92], [0.163, 8.031, 6.227], [10.202, 8.458, 9.418], [0.564, 9.358, 10.498], [5.399, 3.957, 12.149], [4.869, 6.635, 12.892], [0.928, 6.899, 7.133], [2.892, 5.455, 8.71], [7.207, 5.324, 6.195], [5.435, 9.292, 10.813], [4.317, 3.438, 13.25], [3.092, 5.65, 11.23], [5.06, 4.255, 14.518], [9.394, 10.407, 17.107], [1.539, 0.13, 22.752], [10.283, 8.235, 24.762], [6.752, 6.643, 21.09], [8.398, 3.299, 16.769], [3.286, 1.546, 23.236], [3.155, 1.45, 17.244], [10.335, 1.442, 21.07], [6.788, 0.177, 24.707], [0.304, 9.15, 18.166], [10.284, 6.795, 23.239], [5.185, 1.154, 18.921], [7.033, 1.269, 20.92], [8.479, 5.187, 20.587], [5.035, 7.91, 22.948], [10.381, 9.343, 20.946], [1.469, 0.069, 20.694], [8.297, 5.372, 16.169], [5.036, 9.383, 24.337], [8.546, 5.381, 22.753], [3.285, 0.177, 24.708], [8.532, 7.907, 22.951], [3.339, 2.117, 19.216], [3.128, 1.335, 21.062], [8.2, 9.091, 19.479], [6.782, 8.236, 24.765], [5.035, 2.661, 22.945], [6.787, 5.426, 24.708], [5.036, 4.132, 24.336], [1.448, 5.433, 20.528], [9.075, 1.102, 18.814], [10.288, 5.426, 24.712], [3.286, 5.428, 24.71], [3.286, 8.237, 24.763], [8.547, 0.13, 22.753], [1.538, 5.38, 22.753], [10.288, 0.175, 24.71], [9.997, 7.893, 19.596], [1.085, 6.609, 18.98], [8.536, 2.658, 22.95], [3.273, 6.26, 21.08], [1.34, 1.229, 18.996], [2.723, 9.62, 19.458], [1.535, 7.908, 22.952], [8.559, 8.854, 16.36], [2.105, 10.179, 17.529], [3.284, 6.797, 23.237], [6.783, 6.797, 23.239], [1.536, 9.382, 24.338], [8.332, 1.36, 16.175], [0.641, 0.154, 16.137], [8.737, 6.403, 19.014], [5.04, 0.134, 22.752], [10.288, 2.986, 24.76], [8.536, 9.381, 24.338], [6.784, 2.987, 24.761], [1.538, 2.658, 22.948], [1.538, 4.132, 24.337], [8.718, 0.162, 20.602], [3.288, 2.986, 24.762], [6.451, 3.095, 17.358], [5.136, 5.462, 20.575], [6.785, 1.548, 23.237], [10.273, 4.165, 20.643], [10.392, 3.239, 17.208], [8.539, 4.132, 24.337], [6.517, 2.662, 19.411], [10.239, 6.605, 21.171], [10.435, 2.764, 19.193], [10.287, 1.545, 23.236], [5.037, 5.382, 22.751], [6.749, 4.119, 20.803], [0.043, 6.933, 16.429], [5.217, 6.71, 15.371], [3.526, 4.978, 17.056], [8.424, 3.608, 18.963], [5.18, 9.394, 20.359], [8.678, 3.49, 14.642], [2.173, 6.329, 15.094], [3.334, 8.91, 16.678], [4.65, 3.637, 19.551], [3.47, 8.053, 14.71], [6.855, 7.289, 17.447], [5.539, 0.975, 16.101], [0.337, 3.951, 12.128], [1.964, 3.774, 19.334], [0.636, 2.178, 14.464], [4.944, 6.292, 18.805], [1.395, 5.627, 13.108]]}, "structure_after_r2SCAN": {"cell_angstrom": [10.5, 10.5, 30.0], "elements": "O O O O O Si Si O Si Si Si Si O O O O O O Si O O O Si O Si Si O Si Si O O O O O O Si O O O O Si O O O O Si Si Si O O O Si Si Si O O O O O O O Si O O O Si O O Si Si O O Hf O O O Hf Hf O O O O Hf O O Hf O O Hf O Hf O O O Hf O O O O O Hf Hf O O O O O O O Hf O O O O O O O Hf Hf Hf Hf O O O O O Hf O O Hf Hf O O Hf Hf O O Hf Hf O Hf Hf O O Ra O Ra O Ra O O O O Dy Ra Ra O O Ra O Dy", "tags": "00011101110100101100001110110011101000110001010010101100001001111000111112211211212111211122221112222112222221121112112221112222221211211211122111111111111111111", "positions_angstrom": [[0.65, 7.372, 8.688], [7.923, 1.244, 8.917], [8.606, 9.774, 5.904], [4.363, 1.823, 13.168], [2.846, 0.236, 11.331], [7.496, 7.1, 10.061], [7.054, 9.508, 6.346], [9.059, 7.588, 10.217], [8.308, 2.814, 9.258], [6.065, 4.357, 10.78], [3.577, 5.791, 7.279], [3.65, 7.096, 11.826], [9.646, 9.429, 8.212], [1.666, 3.479, 5.352], [6.812, 5.82, 10.84], [0.365, 2.667, 7.45], [2.736, 3.86, 13.334], [2.409, 7.613, 12.687], [6.63, 6.561, 7.082], [2.725, 1.775, 6.973], [2.504, 6.864, 6.68], [7.392, 6.573, 8.526], [3.798, 0.324, 12.704], [0.643, 1.472, 11.272], [8.461, 5.157, 14.62], [6.426, 0.661, 8.654], [5.494, 0.154, 9.896], [0.54, 3.079, 10.882], [10.016, 9.482, 6.643], [9.395, 3.806, 5.579], [9.771, 3.077, 9.855], [4.741, 4.202, 9.822], [4.224, 8.127, 10.699], [0.58, 0.2, 6.46], [6.736, 8.44, 10.578], [1.262, 1.297, 7.463], [8.175, 3.65, 7.892], [7.003, 2.709, 5.653], [7.167, 3.283, 10.316], [2.011, 3.482, 10.187], [0.353, 3.848, 6.303], [1.536, 0.612, 8.892], [5.041, 6.431, 7.371], [5.149, 9.941, 12.305], [3.737, 4.37, 6.533], [5.552, 5.844, 14.197], [5.783, 1.675, 5.962], [3.136, 2.977, 5.968], [9.824, 5.86, 14.122], [4.432, 2.27, 5.235], [3.153, 10.191, 13.998], [7.929, 3.869, 6.306], [3.169, 4.607, 10.016], [1.432, 0.271, 10.494], [6.676, 9.743, 7.919], [6.801, 7.912, 6.177], [5.627, 1.62, 7.596], [6.175, 0.134, 5.52], [7.126, 5.748, 13.86], [0.434, 5.36, 6.92], [0.163, 8.031, 6.227], [10.202, 8.465, 9.428], [0.56, 9.376, 10.494], [5.391, 3.978, 12.19], [4.792, 6.66, 12.943], [0.928, 6.899, 7.133], [2.892, 5.455, 8.71], [7.207, 5.324, 6.195], [5.394, 9.301, 10.828], [4.277, 3.464, 13.278], [3.043, 5.691, 11.232], [4.955, 4.31, 14.555], [9.387, 10.476, 17.232], [1.552, 0.157, 22.898], [10.297, 8.262, 24.908], [6.769, 6.682, 21.243], [8.372, 3.383, 16.879], [3.3, 1.574, 23.381], [3.165, 1.537, 17.373], [10.346, 1.5, 21.216], [6.801, 0.204, 24.852], [0.296, 9.19, 18.254], [10.298, 6.822, 23.384], [5.203, 1.181, 19.071], [7.053, 1.317, 21.078], [8.48, 5.248, 20.703], [5.048, 7.937, 23.094], [10.406, 9.404, 21.047], [1.488, 0.148, 20.821], [8.225, 5.435, 16.242], [5.049, 9.41, 24.483], [8.56, 5.408, 22.898], [3.299, 0.204, 24.854], [8.546, 7.934, 23.096], [3.38, 2.142, 19.348], [3.128, 1.396, 21.214], [8.201, 9.156, 19.613], [6.795, 8.263, 24.911], [5.048, 2.688, 23.091], [6.8, 5.453, 24.853], [5.049, 4.159, 24.481], [1.458, 5.487, 20.664], [9.084, 1.162, 18.959], [10.302, 5.453, 24.858], [3.299, 5.455, 24.856], [3.3, 8.264, 24.908], [8.56, 0.157, 22.898], [1.551, 5.407, 22.899], [10.301, 0.202, 24.856], [10.008, 7.947, 19.714], [1.112, 6.653, 19.113], [8.549, 2.685, 23.096], [3.281, 6.306, 21.247], [1.339, 1.302, 19.122], [2.728, 9.723, 19.55], [1.548, 7.935, 23.097], [8.503, 8.988, 16.443], [2.087, 10.268, 17.624], [3.297, 6.824, 23.383], [6.796, 6.824, 23.384], [1.549, 9.409, 24.483], [8.393, 1.45, 16.27], [0.618, 0.241, 16.255], [8.741, 6.465, 19.126], [5.054, 0.161, 22.898], [10.301, 3.012, 24.905], [8.549, 9.408, 24.483], [6.797, 3.014, 24.907], [1.552, 2.685, 23.094], [1.551, 4.158, 24.483], [8.731, 0.22, 20.738], [3.301, 3.013, 24.908], [6.461, 3.101, 17.495], [5.144, 5.497, 20.725], [6.798, 1.575, 23.382], [10.276, 4.237, 20.765], [10.364, 3.362, 17.337], [8.552, 4.159, 24.482], [6.53, 2.692, 19.548], [10.244, 6.67, 21.305], [10.445, 2.848, 19.303], [10.3, 1.572, 23.381], [5.05, 5.41, 22.897], [6.765, 4.164, 20.933], [-0.026, 6.959, 16.557], [5.144, 6.776, 15.444], [3.488, 5.113, 17.29], [8.424, 3.658, 19.101], [5.202, 9.358, 20.536], [8.57, 3.547, 14.706], [2.107, 6.374, 15.144], [3.312, 9.062, 16.68], [4.662, 3.688, 19.675], [3.386, 8.079, 14.783], [6.813, 7.41, 17.579], [5.497, 0.989, 16.235], [0.262, 3.973, 12.147], [1.981, 3.836, 19.487], [0.362, 2.102, 14.452], [4.945, 6.397, 19.016], [1.339, 5.638, 13.216]]}, "notes_on_the_results": {"known_limit": "Where our DFT code holds a lanthanide's 4f shell in the core, it uses pslibrary's PAW files with an added f projector. That projector was set by agreement with VASP, so a repeat in VASP isn't wholly independent. "}, "run_times": ["melt and quench of 2 cells with the learned potential PET-MAD, 64 runs (161 atoms): 2,037 to 5,938 s each on 4 vCPUs (AMD EPYC, Intel Xeon).", "r²SCAN relaxation in our DFT code, 127 runs (161 atoms): 320 to 2,757 s each on 16 vCPUs (AMD EPYC, Intel Xeon).", "HSE06 single point in our DFT code, 4 runs (161 atoms): 553 to 1,303 s each on 16 vCPUs (AMD EPYC, Intel Xeon)."]}